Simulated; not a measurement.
{"material": "amorphous Al₇₉B₂₁ oxide", "family": "silicate glasses and oxynitrides", "design": {"base": "Al", "second": "B", "second_percent": 21, "third": null, "third_percent": 0, "fourth": null, "fourth_percent": 0, "nitrogen": 0}, "nominal_atomic_percent": {"Al": 31.6, "B": 8.4, "O": 60.0}, "method": "One cell of this glass, which learned potentials quenched from the melt and DFT then relaxed. One cell's values scatter about the glass's. Springs kept the hot anions from pairing. So fast a quench leaves more disorder than a real glass has, and the composition may really crystallise or unmix. VASP then calculated the cells in r²SCAN+rVV10 at one k-point, without spin. A learned potential proposes how the ions follow a strain or a field, and directions in which it slides are pinned. That can leave one cell's modulus a fifth too high. The moduli are Voigt's averages, an upper bound. Neighbours are counted within 1.32 times the cation's usual distance to its three nearest anions, and their means are over the cations. The mean bond length averages each kind of bond's median. The formation energy is from the elements' crystals and molecules, with no correction. The electrons' responses are plain r²SCAN's. The spectrum is of independent electrons on a finer mesh, with the empty bands raised by HSE06's shift. Tauc's line is fitted where α is 30,000 to 200,000 per cm, and no gap is given where it ends well below the cells' lowest transitions. The index is at 633 nm, from ε∞ in a finite field, with that spectrum's dispersion.", "check_against_measurements": {"summary": "Against measurements on dense films and bulk glasses of oxides and oxynitrides, this method's mean error, and its root-mean-square error in a change, were: density 1% low and 5% (45 cases); Young's modulus 18% low and 21% (29 cases); index 1% high and 3% (34 cases); dielectric constant κ 3% low and 37% (76 cases); Tauc gap 13% low and 23% (31 cases, and 1 with no value). Over amorphous materials of all sorts, they were 1% high and 2% for 50 bond lengths, and 1% high and 13% for 53 coordination numbers. No formation energy or thermal conductivity was compared.", "properties": {"density": {"bar": "met", "least_change_taken_as_resolved": "12%"}, "Young's modulus": {"bar": "missed, with an error in a change of 21% (23% among films), against a bar of 11% and 64% for predicting no change", "least_change_taken_as_resolved": "26%"}, "refractive index": {"bar": "missed, with an error in a change of 4.1% among films, against a bar of 3.5% and 19% for predicting no change", "least_change_taken_as_resolved": "7%"}, "dielectric constant κ": {"bar": "missed, with an error in a change of 37% (45% among films), against a bar of 15% and 90% for predicting no change", "least_change_taken_as_resolved": "45%"}, "Tauc gap": {"bar": "missed, with an error in a change of 23%, against a bar of 9% and 39% for predicting no change", "least_change_taken_as_resolved": "26%"}, "mean bond length": {"bar": "missed, with an error in a change of 2.7% among films, against a bar of 2% and 22% for predicting no change", "least_change_taken_as_resolved": "4%"}, "mean coordination number": {"bar": "missed, with an error in a change of 13% (15% among films), against a bar of 10% and 69% for predicting no change", "least_change_taken_as_resolved": "17%"}}}, "atoms_in_the_cell": {"Al": 32, "B": 8, "O": 60}, "density_g_per_cm3": 3.18, "youngs_modulus_gpa": 168.966, "mean_coordination": 4.45, "mean_bond_length_angstrom": 1.767, "formation_energy_ev_per_atom": -3.084, "bulk_modulus_gpa": 131.289, "shear_modulus_gpa": 65.72, "failures": [], "structure_from_the_learned_potential": {"cubic_cell_side_angstrom": 10.006, "positions_angstrom": {"Al": [[4.484, 7.982, 5.924], [5.914, 7.888, 8.549], [9.039, 0.365, 0.434], [6.026, 0.706, 9.586], [4.987, 2.723, 7.922], [3.298, 7.357, 9.02], [5.287, 2.092, 4.775], [9.726, 0.986, 5.636], [0.219, 7.102, 1.145], [0.937, 2.334, 0.353], [5.418, 9.604, 4.115], [6.97, 0.305, 2.264], [4.483, 4.883, 5.82], [2.442, 8.335, 3.166], [6.208, 4.035, 3.006], [2.238, 9.916, 0.538], [8.452, 7.525, 8.695], [4.747, 6.809, 3.272], [0.565, 3.099, 3.667], [0.841, 8.496, 8.548], [7.23, 5.085, 6.981], [3.811, 3.092, 1.042], [0.192, 0.04, 3.012], [8.407, 8.069, 3.295], [9.912, 7.929, 5.568], [6.734, 6.617, 1.279], [8.849, 2.35, 7.79], [3.117, 0.721, 7.68], [9.74, 4.763, 8.956], [1.627, 3.463, 7.301], [6.894, 3.253, 0.375], [6.658, 0.354, 6.769]], "B": [[2.022, 9.177, 5.867], [1.873, 5.847, 7.172], [8.911, 3.672, 1.677], [4.636, 8.753, 1.078], [2.687, 1.272, 3.936], [2.399, 5.527, 2.083], [8.937, 5.325, 4.738], [4.855, 4.958, 9.708]], "O": [[6.596, 2.371, 8.84], [4.463, 8.559, 9.648], [7.219, 6.758, 7.58], [3.343, 9.147, 1.698], [8.409, 4.09, 7.907], [8.626, 9.671, 2.144], [5.637, 1.768, 6.433], [1.943, 0.151, 3.626], [1.769, 7.976, 0.026], [2.208, 2.531, 3.981], [3.129, 4.383, 1.952], [2.973, 6.551, 2.883], [7.814, 4.844, 5.334], [1.18, 5.692, 1.556], [6.654, 9.563, 8.333], [6.174, 5.029, 0.155], [8.465, 6.927, 1.914], [1.919, 10.001, 8.738], [9.741, 1.582, 3.978], [3.091, 2.438, 7.185], [9.012, 6.76, 4.601], [3.278, 9.378, 6.403], [4.016, 1.02, 4.244], [4.105, 8.411, 4.062], [6.106, 5.73, 2.779], [2.667, 1.81, 0.688], [6.392, 1.147, 3.755], [5.514, 2.999, 1.674], [0.275, 2.48, 6.651], [5.131, 3.778, 4.452], [9.595, 6.404, 9.508], [0.675, 0.619, 1.231], [4.555, 7.387, 7.565], [5.857, 9.16, 5.782], [8.597, 4.012, 0.388], [9.349, 8.906, 9.537], [4.511, 1.07, 8.696], [1.097, 0.059, 6.268], [1.141, 3.621, 9.112], [4.806, 6.402, 5.085], [2.045, 7.089, 7.719], [7.047, 7.587, 9.855], [1.691, 8.029, 5.165], [9.534, 1.677, 9.292], [2.835, 5.0, 6.588], [9.269, 9.249, 4.579], [0.72, 8.269, 2.532], [5.168, 7.57, 1.673], [5.561, 9.925, 1.17], [4.366, 3.671, 9.421], [9.99, 4.588, 4.317], [7.888, 3.625, 2.561], [3.983, 5.94, 9.686], [5.564, 4.355, 7.106], [6.724, 8.7, 3.318], [0.706, 5.16, 7.302], [9.627, 8.004, 7.282], [0.18, 3.17, 1.876], [7.467, 1.322, 0.807], [8.263, 1.054, 6.666]]}}, "structure_relaxed_by_dft": {"cubic_cell_side_angstrom": 9.99, "positions_angstrom": {"Al": [[4.482, 7.971, 5.92], [5.892, 7.877, 8.545], [9.025, 0.37, 0.43], [6.009, 0.715, 9.577], [4.97, 2.718, 7.916], [3.283, 7.346, 9.011], [5.288, 2.09, 4.779], [9.707, 0.985, 5.616], [0.22, 7.091, 1.139], [0.942, 2.331, 0.345], [5.412, 9.589, 4.108], [6.966, 0.304, 2.264], [4.476, 4.877, 5.811], [2.433, 8.315, 3.177], [6.199, 4.022, 3.004], [2.236, 9.898, 0.535], [8.427, 7.519, 8.679], [4.742, 6.795, 3.274], [0.574, 3.096, 3.656], [0.83, 8.473, 8.54], [7.214, 5.072, 6.972], [3.807, 3.076, 1.046], [0.198, 0.044, 2.997], [8.406, 8.058, 3.284], [9.897, 7.915, 5.557], [6.723, 6.601, 1.283], [8.851, 2.345, 7.77], [3.099, 0.725, 7.663], [9.722, 4.76, 8.935], [1.628, 3.468, 7.275], [6.898, 3.248, 0.388], [6.652, 0.351, 6.768]], "B": [[2.023, 9.171, 5.852], [1.861, 5.851, 7.151], [8.914, 3.683, 1.667], [4.625, 8.738, 1.087], [2.691, 1.266, 3.93], [2.393, 5.51, 2.084], [8.919, 5.314, 4.727], [4.841, 4.953, 9.697]], "O": [[6.569, 2.373, 8.843], [4.445, 8.547, 9.639], [7.204, 6.744, 7.567], [3.331, 9.134, 1.707], [8.395, 4.077, 7.887], [8.617, 9.652, 2.136], [5.641, 1.769, 6.433], [1.941, 0.144, 3.625], [1.759, 7.962, 0.037], [2.212, 2.528, 3.977], [3.126, 4.367, 1.953], [2.967, 6.535, 2.889], [7.79, 4.833, 5.322], [1.175, 5.681, 1.551], [6.645, 9.547, 8.332], [6.163, 5.019, 0.166], [8.456, 6.909, 1.909], [1.911, 9.98, 8.725], [9.727, 1.583, 3.957], [3.094, 2.442, 7.163], [8.994, 6.75, 4.594], [3.28, 9.367, 6.39], [4.023, 1.016, 4.232], [4.1, 8.399, 4.061], [6.096, 5.716, 2.783], [2.666, 1.8, 0.684], [6.394, 1.152, 3.755], [5.504, 2.987, 1.676], [0.28, 2.482, 6.624], [5.122, 3.772, 4.448], [9.59, 6.406, 9.48], [0.675, 0.617, 1.229], [4.54, 7.371, 7.556], [5.857, 9.145, 5.776], [8.601, 4.023, 0.376], [9.33, 8.89, 9.526], [4.497, 1.059, 8.676], [1.1, 0.071, 6.253], [1.14, 3.618, 9.084], [4.81, 6.394, 5.082], [2.03, 7.093, 7.711], [7.029, 7.566, 9.843], [1.69, 8.015, 5.145], [9.526, 1.674, 9.274], [2.827, 4.999, 6.567], [9.26, 9.237, 4.567], [0.713, 8.253, 2.53], [5.158, 7.554, 1.679], [5.556, 9.913, 1.174], [4.349, 3.66, 9.411], [9.973, 4.578, 4.303], [7.872, 3.626, 2.536], [3.963, 5.929, 9.676], [5.549, 4.347, 7.102], [6.72, 8.688, 3.312], [0.693, 5.161, 7.277], [9.606, 7.997, 7.268], [0.196, 3.164, 1.869], [7.464, 1.328, 0.811], [8.254, 1.049, 6.656]]}}, "run_times": ["melt and quench on the learned potential PET-MAD-S 1.6, 6 runs (100 atoms): 6,317 to 7,659 s each on 4 vCPUs (AMD EPYC).", "r²SCAN+rVV10 relaxation in VASP, 6 runs (100 atoms): 171 to 390 s each on 16 vCPUs (AMD EPYC, Intel Xeon).", "r²SCAN response to a field in VASP, 4 runs (100 atoms): 382 to 1,039 s each on 16 vCPUs (AMD EPYC, Intel Xeon).", "r²SCAN+rVV10 force constants in VASP, 4 runs (100 atoms): 320 to 530 s each on 16 vCPUs (AMD EPYC, Intel Xeon).", "r²SCAN+rVV10 elastic constants in VASP, 6 runs (100 atoms): 412 to 777 s each on 16 vCPUs (AMD EPYC, Intel Xeon).", "HSE06 levels in VASP, 4 runs (100 atoms): 84 to 112 s each on 16 vCPUs (AMD EPYC, Intel Xeon).", "r²SCAN optical spectrum in VASP, 4 runs (100 atoms): 263 to 402 s each on 16 vCPUs (AMD EPYC, Intel Xeon)."]}